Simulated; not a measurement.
{"step": "H2* → 2 H*", "covered_by": "acac*, 3 in the cell, or 1.7 a nm²", "abbreviations": {"acac": "acetylacetonate, C5H7O2"}, "face": "Mo(110)", "about": "Part of a network of reactions for the thermal atomic layer deposition of Mo on itself. The slab was cut from the crystal at rev-vdW-DF2's lattice (a = 3.149 Å), and is 6.7 Å thick, with its lowest 50% of atoms held. In rev-vdW-DF2's tests of this slab with Cl, CO and an adatom, a finer k-mesh than the energies' moved an energy of adsorption by up to 0.03 eV (1.5%), a wider cell (where the site was the same) by 0.02 eV (0.8%), and more held layers by 0.02 eV (0.9%), where the percentages are of those energies' mean size. ", "method": "Plane-wave PAW DFT in our DFT code. rev-vdW-DF2 made the structures and vibrations, from starts that learned potentials proposed, and r²SCAN+rVV10, optB88-vdW and RPBE are single points on those structures. optB88-vdW is close kin to rev-vdW-DF2, so their agreement shows little. RPBE has no dispersion, so it binds large fragments too weakly, to the slab and to each other. A star marks what is adsorbed. Energies are electronic, with no zero-point energy unless they say so. PET-MAD ran with D3 dispersion. The slab is Mo100, with its lowest 50 atoms held, in a cell of 1.75 nm² by 25 Å, with a dipole correction. Its k-mesh is 2×2 shifted for structures and 3×3 for energies, which are extrapolated from a Gaussian smearing of 0.2 eV. Each energy had a search for lower electronic states. rev-vdW-DF2's also tested for a magnet, and the other methods have spin only where it found one. In a bond or a structure the slab's atoms are marked (s) and the layer's (l), and z is from the slab's highest atom under the layer alone. Atoms count as bonded within 1.22 times the sum of their covalent radii plus 0.1 Å, and hollows of different stacking aren't told apart. Wavenumbers are with the slab held still, so by the reduced mass the stretch of a bond to one of its atoms is too low, by up to about half where that atom is much the lighter. The layer is held still too, so the stretch of a heavy atom's bond to one of its light atoms can be several times too low. The layer's copies are spectators, and whatever the equation names is added to them. Every structure has that same count, which stay whole on the slab but are arranged anew, and its energy is taken against the layer alone, as its own search arranged it, which needn't be the lowest way. What is added can squeeze the spectators into the rest of a small cell, which can cost more than on a wide face at this coverage. Only a metal atom that is added, bare or in a complex, may bond to spectators, and not if one of its ligands is their like. Any other bond to one counts as another species, and so as another step. Whether such a layer would form, or last at a process's temperature, isn't tested here. Each reactant and product is at its lowest found, in a cell of its own with the whole layer. But H2* was sought by landing the free molecule, so a lower form may lie behind a barrier. A path may pass through such a form, and the values still count from the given one.", "the_layer_alone_in_rev-vdW-DF2": {"copies_by_their_bonds": {"C to 1 Mo (×2); C to 2 Mo; O to 2 Mo (×2)": 2, "C to 1 Mo (×3); O to 2 Mo; O to 3 Mo": 1}}, "search": "The learned potential PET-MAD began 18 scans and 40 guesses with the bonds half made, tried tops in 112 further arrangements of the spectators, and refined the lowest. DFT tried 3 of its lowest paths, and a lower one may exist. Moves between sites, of the spectators too, are taken to be faster than the step.", "known_errors": ["Against 15 barriers of small molecules on Ru, Rh, Ir and NiAl, derived from measurements (three are those of functionals that match molecular beams, one of them RPBE), the mean absolute error was 0.41 eV (46% of the mean size) in rev-vdW-DF2, 0.50 (55%) in r²SCAN+rVV10, 0.35 (39%) in optB88-vdW and 0.16 (18%) in RPBE. On average rev-vdW-DF2 put the 7 from the gas 0.56 eV (77%) too low, the 5 splittings on the surface 0.29 eV (31%) too low and the 3 recombinations 0.28 eV (22%) too high. In rev-vdW-DF2, 29 differences between them of over 0.2 eV (0.87 on average) were 58% off, and 86% had the right sign. So rev-vdW-DF2 missed our pass mark (0.2 eV and 25%, with differences under 50% off and 85% right in sign). RPBE met it. Trends between faces are barely tested. No measured case had a halogen, a precursor or a large ligand, or was on Mo or a silicide.", "That check is of clean faces. Among spectators only two values were checked, water's binding among O on Ru and CO's barrier to burning among O on Rh (with 0.44 of a layer, against the measured 0.5), and the mean absolute error was 0.18 eV (20% of the mean size) in rev-vdW-DF2, 0.33 (37%) in r²SCAN+rVV10, 0.18 (21%) in optB88-vdW and 0.27 (30%) in RPBE. These are too few for a pass.", "A lower arrangement may exist. A fragment that is no step's reactant has seldom had such a start.", "Of 161 random states and tops on covered faces, a search twice as long from another seed found one lower by over 0.1 eV for 29 (18%), by 1.12 eV at most, and only a higher one for 25. It found one for 1 of the 2 that had none.", "In 14 random cases with no spin in the narrower cells, VASP's r²SCAN+rVV10 gave the saddles' heights over their two ends within 0.008 eV of this program's on average (1.0% of their mean size), and 0.04 eV at worst."], "outcome": "The top is a saddle that was converged on DFT's forces, with a negative curvature along its mode. DFT relaxations from its two sides gave the structures before and after it. Those could stop at 0.05 eV/Å, so either may be a shelf and no true minimum.", "top_above_the_reactants_eV": {"covered": {"rev-vdW-DF2": 0.12, "r²SCAN+rVV10": 0.13, "optB88-vdW": 0.13, "RPBE": 0.08, "range": "0.05 eV, 43% of their mean size (0.01 eV without RPBE)"}, "clean": {"rev-vdW-DF2": 0.07, "r²SCAN+rVV10": 0.05, "optB88-vdW": 0.09, "RPBE": 0.07}}, "top_above_the_free_molecule_eV": {"covered": {"rev-vdW-DF2": -0.3, "r²SCAN+rVV10": -0.41, "optB88-vdW": -0.24, "RPBE": -0.09, "range": "0.32 eV, 123% of their mean size (0.17 eV without RPBE)", "signs": "agree"}, "clean": {"rev-vdW-DF2": -0.33, "r²SCAN+rVV10": -0.45, "optB88-vdW": -0.27, "RPBE": -0.14}}, "top_above_the_products_eV": {"covered": {"rev-vdW-DF2": 1.25, "r²SCAN+rVV10": 1.42, "optB88-vdW": 1.24, "RPBE": 1.27, "range": "0.18 eV, 14% of their mean size (0.18 eV without RPBE)"}, "clean": {"rev-vdW-DF2": 1.08, "r²SCAN+rVV10": 1.18, "optB88-vdW": 1.08, "RPBE": 1.02}}, "reaction_energy_eV": {"covered": {"rev-vdW-DF2": -1.13, "r²SCAN+rVV10": -1.28, "optB88-vdW": -1.11, "RPBE": -1.19, "range": "0.17 eV, 14% of their mean size (0.17 eV without RPBE)", "signs": "agree"}, "clean": {"rev-vdW-DF2": -1.01, "r²SCAN+rVV10": -1.13, "optB88-vdW": -0.99, "RPBE": -0.95}}, "rise_of_the_top_from_the_clean_face_eV": {"rev-vdW-DF2": 0.03, "r²SCAN+rVV10": 0.04, "optB88-vdW": 0.03, "RPBE": 0.05, "range": "0.02 eV, of values near zero (0.01 eV without RPBE)", "signs": "too near zero to tell"}, "entrance": "PET-MAD pressed the molecule through the layer onto the slab and lifted it off in several ways, and DFT relaxed only the highest point of the lowest one or two, with the height of its centre held and springs that keep its bonds from stretching far, which can raise it. A point whose layer then moved by over 0.8 Å is passed over, so the easiest way in may be lower. It lay 6.0 Å from the slab, and at 0.05 eV against the free molecule in rev-vdW-DF2. So no clear barrier over the gas was seen, but the potential may hide one further in. The layer moved by up to 0.8 Å in that relaxation, so a point further in may lie higher.", "rates": {"about": "By transition-state theory, at kT/h over the highest in free energy of the top and the two sides, with no tunnelling, diffusion or count of equivalent paths. Where two fragments meet, a constant is per site, and is to be multiplied by both coverages. The adsorbate's atoms vibrate harmonically on a rigid slab, with imaginary modes and those under 50 cm⁻¹ raised to that, which understates the entropy of what is loosely bound. They leave out the layer's own vibrations and the entropy of its arrangements.", "°C": [200, 300, 400], "forward": {"rev-vdW-DF2_zero_point_change_to_the_top_eV": -0.1, "rev-vdW-DF2_prefactor_over_the_top_at_300_°C_per_s": "1.1e+13", "log10_rate_constant_per_s": {"rev-vdW-DF2": [12.7, 12.8, 12.9], "r²SCAN+rVV10": [12.6, 12.7, 12.8], "optB88-vdW": [12.6, 12.7, 12.8], "RPBE": [13.0, 13.1, 13.1], "range": [0.4, 0.4, 0.3], "range_without_RPBE": [0.1, 0.1, 0.1]}}, "backward": {"rev-vdW-DF2_zero_point_change_to_the_top_eV": -0.07, "rev-vdW-DF2_prefactor_over_the_top_at_300_°C_per_s": "4.2e+13", "log10_rate_constant_per_s": {"rev-vdW-DF2": [0.9, 3.2, 4.9], "r²SCAN+rVV10": [-0.9, 1.8, 3.6], "optB88-vdW": [1.0, 3.3, 5.0], "RPBE": [0.5, 2.9, 4.6], "range": [1.9, 1.5, 1.4], "range_without_RPBE": [1.9, 1.5, 1.4]}}, "from_the_gas": {"about": "Of an ideal gas that is trapped at every collision, and then either leaves or takes this step, on 15 sites a nm². It assumes a free way to where the path begins, which may be a ready hole in the layer, so the real chance may be orders of magnitude lower.", "collisions_per_site_and_s_at_10_Pa": [57000.0, 52000.0, 48000.0], "log10_chance_per_collision_if_the_way_in_is_free": {"rev-vdW-DF2": [0.0, 0.0, 0.0], "r²SCAN+rVV10": [0.0, 0.0, 0.0], "optB88-vdW": [0.0, 0.0, -0.1], "RPBE": [-0.5, -0.5, -0.6], "range": [0.5, 0.5, 0.6], "range_without_RPBE": [0.0, 0.0, 0.1]}}}, "in_rev-vdW-DF2": {"apart": {"H2*": "H to 1 Mo (×2)", "H*": "H to 3 Mo"}, "along_the_path": {"before": {"eV_against_the_top_on_the_structures_mesh": -0.04, "parting_H1–H2_Å": 0.87, "bonded": "H to 1 Mo (×2)"}, "top": {"eV_against_the_top_on_the_structures_mesh": 0.0, "parting_H1–H2_Å": 1.03, "bonded": "H to 1 Mo (×2)"}, "after": {"eV_against_the_top_on_the_structures_mesh": -1.1, "parting_H1–H2_Å": 2.75, "bonded": "H to 3 Mo (×2)"}}, "at_the_top": {"bonds_to_the_slab_Å": {"H1–Mo(s)": [1.83], "H2–Mo(s)": [1.82]}, "bader_charge_e": -0.32, "bader_charges_e": {"H1": -0.16, "H2": -0.16}, "work_function_eV": {"the_layer_alone": 3.88, "with_it": 3.84}, "wavenumbers_cm-1": "661i 168 396 426 1624 1675", "to_the_nearest_spectators_Å": ["H2–H(l) 2.82", "H1–O(l) 3.84", "H1–H(l) 4.61"], "structure_Å": "H1 0.00 0.00 1.54; H2 -0.92 0.43 1.72; Mo(s) -0.92 -0.01 -0.04; H(l) -2.56 2.59 2.51; O(l) 2.28 3.09 1.44; H(l) 3.13 -3.23 2.56"}}, "notes": ["Some of the clean face's values are from a cell of another width."], "doubts": ["Some of these results are doubtful; see the notes after them."], "notes_on_the_results": {"doubts": ["On PET-MAD 17 of 40 starts of H2* on the clean face broke up, so it may split as it lands. Its state is only the lowest that stayed whole."]}, "run_times": ["a search for a fragment's layers with the learned potential PET-MAD (212 atoms): 4,289 s on 16 vCPUs (AMD EPYC).", "anneals by molecular dynamics, and relaxations with a learned potential, and not DFT (142 atoms): 137 s on one shared H100.", "relaxations with a learned potential, and not DFT (142 atoms): 2 s on one shared H100.", "rev-vdW-DF2 relaxation of a slab in our DFT code, 5 runs (142 atoms): 402 to 521 s each on 16 vCPUs (AMD EPYC).", "a run of our DFT code that needed more memory, 2 runs (142 to 144 atoms): 266 to 556 s each on 16 vCPUs (AMD EPYC, Intel Xeon).", "rev-vdW-DF2 single point on a slab in our DFT code, with a search for lower electronic states, 2 runs (142 to 144 atoms): 374 to 497 s each on 32 vCPUs (AMD EPYC, Intel Xeon).", "a search for a fragment's poses with the learned potential PET-MAD (102 atoms): 205 s on 16 vCPUs (AMD EPYC).", "a search for a step's saddles with the learned potential PET-MAD, 2 runs (102 to 144 atoms): 354 to 1,124 s each on 16 vCPUs (AMD EPYC, Intel Xeon).", "a search for a fragment's poses among spectators with the learned potential PET-MAD (144 atoms): 800 s on 16 vCPUs (Intel Xeon).", "rev-vdW-DF2 search for a saddle and its ends in our DFT code, with the learned potential PET-MAD choosing the steps (144 atoms): 8,842 s on 16 vCPUs (Intel Xeon).", "rev-vdW-DF2 single point on a slab in our DFT code, with a search for lower electronic states, 2 runs (142 atoms): 791 to 836 s each on 16 vCPUs (AMD EPYC, Intel Xeon).", "r²SCAN+rVV10 single point on a slab in our DFT code, with a search for lower electronic states, 2 runs (142 to 144 atoms): 261 to 429 s each on 16 vCPUs (AMD EPYC).", "optB88-vdW single point on a slab in our DFT code, with a search for lower electronic states, 2 runs (142 to 144 atoms): 150 to 280 s each on 16 vCPUs (AMD EPYC).", "RPBE single point on a slab in our DFT code, with a search for lower electronic states, 2 runs (142 to 144 atoms): 248 to 285 s each on 16 vCPUs (Intel Xeon).", "rev-vdW-DF2 force constants of an adsorbate by finite differences in our DFT code (144 atoms): 499 s on 16 vCPUs (AMD EPYC)."]}